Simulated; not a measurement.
{"formula": "EuIr2", "space_group": "Fd-3m", "property": "band gap", "method": {"name": "HSE06, without phonons or spin–orbit coupling", "program": "dft", "known_error": "In our tests HSE06 closed several narrow gaps, of up to 0.3 eV, and an optical one of 0.75 eV. A zero can also be false where the real crystal has a lower symmetry."}, "notes": ["The remaining notes are on the crystal's structure and ground state.", "r²SCAN puts Eu's filled 4f levels too high, which narrows the gap of a compound of divalent Eu or closes it, and its volume can be 5% too small. It also binds trivalent Eu too weakly, by about 0.6 eV for each Eu atom beyond its usual error, in our test against measurement.", "r²SCAN can give a metal moments that are too large, or that the real one lacks, and can choose the wrong order."], "values": {"band_gap_eV": 0.0}, "measured": ["Measured: band gap 0 eV (a metal, no gap)."], "structure": {"origin_choice": 2, "cell": {"a": 7.616}, "sites": [["Eu", "8a", 0.125, 0.125, 0.125], ["Ir", "16d", 0.5, 0.5, 0.5]], "relaxed_in": "r²SCAN", "starting_structure": "a calculated one from the Materials Project"}, "ground_state": {"method": "r²SCAN", "program": "dft", "energy_above_hull_meV_per_atom": 0, "band_gap_eV": 0.0, "band_gap_with_spin_orbit_eV": 0.0, "magnetic_order": "ferromagnetic"}, "notes_on_the_results": {"notes": ["Neither spin has a gap at the Fermi level in HSE06."]}, "run_times": {"this_property": ["HSE06 single point with band energies, 2 runs (6 atoms, 5×5×5 k-mesh, bands at 5 k-points, spin-polarised): 94 s to 1.8 min each on 16 vCPUs (AMD EPYC).", "PBEsol+U single point, 2 runs (6 atoms, 3×3×3 k-mesh, spin-polarised): 5 to 6 s each on 4 vCPUs (AMD EPYC).", "PBEsol+U search for the lowest filling of the orbitals (6 atoms, 3×3×3 k-mesh, spin-polarised, light settings): 7 s on 4 vCPUs (AMD EPYC).", "Together these used 55 vCPU-minutes."]}}